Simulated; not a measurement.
{"formula": "Rb3NpSb2Te6", "space_group": "C2/m", "property": "magnetic ground state among collinear orders", "method": {"name": "r²SCAN+rVV10", "program": "dft", "known_error": "On compounds of Ce, Yb and the actinides in our tests, it told rightly whether a magnet has a net moment or is an antiferromagnet in 29 of 41, and gave moments to 30 of 43 that have no magnetic order."}, "notes": ["The moments are spins alone, and a site's is that within a sphere whose radius is about 0.4 of its atom's shortest bond.", "The values with spin–orbit coupling rest on a further run, with no atom moved and the spins started along c. All the others leave it out. A small change in an actinide's spin doesn't show that the coupling matters little.", "A partly filled 5f shell has several states in r²SCAN, and a calculation can end in one that is up to 0.1 eV per atom above the lowest, with another gap and another ranking of the magnetic orders.", "The moments on neptunium are the spins alone, without the orbital moment, which opposes the spin and is usually as large or larger. The real moments on neptunium, and their order, may be quite different, or they may vanish.", "With moments on an open 5f shell, the gap in r²SCAN+rVV10 was typically one to two thirds of HSE06's in our tests, both without spin–orbit coupling, which may narrow them.", "With spin–orbit coupling a gap in r²SCAN+rVV10 is usually too narrow, so it needn't be nearer the real one than the gap without.", "The nearest spins form triangles, whose three spins can't all be opposed. So a non-collinear order, which this search leaves out, may be lower."], "caution": "Some of these results are doubtful; see the notes after them.", "values": {"magnetic_order": "antiferromagnetic", "kind_of_order_is_decided_in_this_method": true, "net_moment_μB_per_formula_unit": 0.0, "site_moments_μB": {"Np": [3.84, -3.84]}, "with_spin_orbit": {"sizes_of_spin_moments_μB": {"Np": 3.71}}, "without_it_on_the_same_k_points": {"sizes_of_spin_moments_μB": {"Np": 3.84}}, "list_of_orders": [{"order": "the ground state's order (spins opposed in 2/3 of the Np–Np pairs at 7.85 Å and none at 8.85 Å)", "energy_meV_per_magnetic_atom": -0.8}, {"order": "spins opposed in 2/3 of the Np–Np pairs at 7.85 Å and all at 8.85 Å", "energy_meV_per_magnetic_atom": -0.6}, {"order": "spins opposed in none of the Np–Np pairs at 7.85 Å and all at 8.85 Å", "energy_meV_per_magnetic_atom": 0.0}, {"order": "parallel spins", "energy_meV_per_magnetic_atom": 0}]}, "structure": {"cell": {"a": 7.848, "b": 13.593, "c": 8.854, "beta": 107.21}, "sites": [["Rb", "2a", 0, 0, 0], ["Rb", "4g", 0, 0.3356, 0], ["Np", "2d", 0, 0.5, 0.5], ["Sb", "4h", 0, 0.167, 0.5], ["Te", "4i", 0.2266, 0, 0.7013], ["Te", "8j", 0.2378, 0.3298, 0.7023]], "relaxed_in": "r²SCAN+rVV10", "starting_structure": "a calculated one from the Alexandria database"}, "ground_state": {"method": "r²SCAN+rVV10", "program": "dft", "energy_above_hull_meV_per_atom": 6}, "notes_on_the_results": {"notes": ["By their coarse meshes of k-points, the list's energies can be several meV off.", "Spins are opposed in 2/3 of the Np–Np pairs at 7.85 Å and in none at 8.85 Å. The spins form alternating (110) layers, 6.6 Å apart. With its spins parallel, the net moment is 4.00 μB per formula unit, which counts the spin outside the spheres too. The spins lie 7.8 Å or more apart and hardly couple, so they would be paramagnetic at all but the lowest temperatures.", "This is the lowest state found from six collinear starts. The list's distances and energies, per Np, are from rougher runs with fewer k-points, on the structure relaxed from parallel spins. With the full k-points, and relaxed only where that promised a gain, this state lies 0.6 meV per Np below parallel spins. Relaxing this order promised next to no gain, so its structure is the one to which the parallel start relaxed.", "The ground state's band edges weren't searched for again with spin–orbit coupling, so its gap with that may be too wide."]}}